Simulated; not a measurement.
{"formula": "C7H8O9PbS", "space_group": "P-1", "property": "relaxed structure and formation energy", "method": {"name": "r²SCAN+rVV10", "program": "our DFT code", "known_error": "On molecular and organic crystals with hydrogen in our tests, none with a Hubbard U, it put 14 formation energies 0.1 eV per atom below their measured enthalpies, and made volumes 5% too small, on average. Its competing phases and elements may have used any of our builds. Put on one zero, their energies agreed within 0.13 meV per atom in nine of ten, but about one magnetic run in fifty ended in another state."}, "notes": ["The values with spin–orbit coupling rest on a further run, with no atom moved. All the others leave it out. In our tests on six compounds, our DFT code and VASP differed by 0.01 eV per atom on average in the coupling's effect on the formation energy.", "The hull is built from a list of measured and predicted phases of these elements, in the same method. Most of those were relaxed by a learned potential and then loosely by DFT, which in a few left the potential's cell as it was.", "Without spin–orbit coupling, which lowers free atoms of Tl, Pb, Bi and Po, the cohesive energy is too high.", "The formation energy leaves out zero-point energy, which matters with so much hydrogen.", "An organic compound can lie far above the hull and still keep, since its bonds change only over high barriers.", "The groups are judged by their atoms' distances, and leave out bonds to metals.", "A label such as H1 counts that element's sites, in the structure's order.", "The formation energy is relative to fcc Pb, H₂ molecules, graphite, O₂ molecules and orthorhombic S₈.", "Our list of phases has no other structure of this formula, so none was compared.", "The gap in r²SCAN+rVV10 is typically 20 to 30% too narrow, by our tests."], "values": {"formation_energy_eV_per_atom": -0.829, "energy_above_hull_meV_per_atom": 122, "cohesive_energy_eV_per_atom": 4.85, "band_gap_eV": 3.46, "gap_is_direct": false, "least_direct_gap_eV": 3.53, "density_g_per_cm3": 3.1, "volume_Å3_per_atom": 9.79, "magnetic_order": "none", "formation_energy_with_spin_orbit_eV_per_atom": -0.815, "band_gap_with_spin_orbit_eV": 3.45, "least_direct_gap_with_spin_orbit_eV": 3.49, "covalent_groups_of_non_metals_per_formula_unit": {"C7H4O7S": 1, "H2O": 2}, "dimensions_of_bonding": 2, "is_polar": false, "nearest_neighbours_Å": {"H–O": 0.97, "H–C": 1.08, "C–O": 1.27, "C–C": 1.38, "O–S": 1.46, "Pb–O": 2.48}, "neighbours": {"Pb": "9 O at 2.48 to 2.99 Å", "H1, H7 and H8": "1 O at 0.99 to 1.00 Å, facing 1 O at 1.59 to 1.71 Å (O–H···O 150 to 176°)", "H2 and H5": "1 C at 1.08 Å", "H3 and H6": "1 O at 0.98 Å, facing 1 O at 1.75 to 1.76 Å (O–H···O 167 to 176°)", "H4": "1 O at 0.97 Å, facing 1 O at 2.07 Å (O–H···O 146°)", "C1": "2 O at 1.27 and 1.28 Å (120° apart) and 1 C at 1.47 Å", "C2": "3 C (1 at 1.39, 1 at 1.42 and 1 at 1.47 Å)", "C3 and C6": "1 H at 1.08 Å and 2 C at 1.38 to 1.39 Å (C–C–C 120 to 122°)", "C4 and C7": "1 O at 1.34 Å and 2 C at 1.38 to 1.42 Å", "C5": "2 C at 1.39 and 1.41 Å (119° apart) and 1 S at 1.76 Å", "O1 and O2": "1 C at 1.27 to 1.28 Å and 1 Pb at 2.51 to 2.63 Å (C–O–Pb 92 to 97°)", "O3 and O9": "1 S at 1.47 to 1.48 Å and 2 Pb at 2.66 to 2.91 Å", "O4": "1 H at 1.00 Å, 1 C at 1.34 Å and 1 Pb at 2.77 Å (C–O–Pb 143°)", "O5": "2 H at 0.97 and 0.98 Å (104° apart) and 1 Pb at 2.99 Å", "O6": "1 S at 1.46 Å", "O7": "2 H at 0.98 and 0.99 Å (106° apart) and 1 Pb at 2.48 Å", "O8": "1 H at 0.99 Å and 1 C at 1.34 Å", "S": "3 O (1 at 1.46, 1 at 1.47 and 1 at 1.48 Å) and 1 C at 1.76 Å"}, "shortest_distances_of_other_pairs_Å": {"Pb–C": 2.95}, "lowest_mixture_of_other_formulas": [{"formula": "H2O", "space_group": "R-3", "share_of_atoms": 0.462, "formation_energy_eV_per_atom": -1.067, "structure_is_from": "the Materials Project"}, {"formula": "C", "share_of_atoms": 0.25}, {"formula": "PbSO4", "space_group": "Pnma", "share_of_atoms": 0.231, "formation_energy_eV_per_atom": -1.642}, {"formula": "CO2", "space_group": "Pa-3", "share_of_atoms": 0.058, "formation_energy_eV_per_atom": -1.384, "structure_is_from": "the Materials Project"}], "energy_above_that_mixture_meV_per_atom": 122}, "structure": {"cell": {"a": 7.459, "b": 7.522, "c": 9.477, "alpha": 78.98, "beta": 78.69, "gamma": 93.51}, "sites": [["Pb", "2i", 0.216, 0.015, 0.1383], ["H", "2i", 0.0635, 0.8609, 0.4892], ["H", "2i", 0.1311, 0.4153, 0.851], ["H", "2i", 0.1415, 0.6825, 0.9676], ["H", "2i", 0.2156, 0.5389, 0.0737], ["H", "2i", 0.3225, 0.5601, 0.3077], ["H", "2i", 0.4414, 0.2771, 0.2386], ["H", "2i", 0.4274, 0.1436, 0.4963], ["H", "2i", 0.5465, 0.3002, 0.0744], ["C", "2i", 0.0129, 0.7275, 0.7302], ["C", "2i", 0.1264, 0.6072, 0.6544], ["C", "2i", 0.1744, 0.4477, 0.7322], ["C", "2i", 0.1823, 0.6465, 0.4989], ["C", "2i", 0.272, 0.3275, 0.6611], ["C", "2i", 0.2797, 0.5277, 0.4265], ["C", "2i", 0.3242, 0.3678, 0.5061], ["O", "2i", 0.0353, 0.3046, 0.1306], ["O", "2i", 0.0404, 0.1362, 0.3479], ["O", "2i", 0.1391, 0.0533, 0.8721], ["O", "2i", 0.1411, 0.7988, 0.4181], ["O", "2i", 0.2345, 0.6679, 0.0284], ["O", "2i", 0.3719, 0.0049, 0.664], ["O", "2i", 0.4224, 0.2859, 0.1385], ["O", "2i", 0.4192, 0.2594, 0.4295], ["O", "2i", 0.4546, 0.1581, 0.851], ["S", "2i", 0.3148, 0.1226, 0.7673]], "relaxed_in": "r²SCAN+rVV10", "before_relaxation": {"source": "a measured one from the Crystallography Open Database", "space_group": "P-1", "cell": {"a": 7.507, "b": 7.82, "c": 9.585, "alpha": 77.31, "beta": 77.72, "gamma": 89.37}, "sites": [["Pb", "2i", 0.2073, 0.0162, 0.1394], ["H", "2i", 0.071, 0.853, 0.473], ["H", "2i", 0.1437, 0.4245, 0.8328], ["H", "2i", 0.178, 0.681, 0.978], ["H", "2i", 0.237, 0.547, 0.078], ["H", "2i", 0.3148, 0.5548, 0.3248], ["H", "2i", 0.438, 0.265, 0.22], ["H", "2i", 0.452, 0.178, 0.486], ["H", "2i", 0.495, 0.303, 0.069], ["C", "2i", 0.0209, 0.7336, 0.7309], ["C", "2i", 0.1285, 0.6077, 0.654], ["C", "2i", 0.1756, 0.4505, 0.731], ["C", "2i", 0.1824, 0.6473, 0.4993], ["C", "2i", 0.2705, 0.3291, 0.6593], ["C", "2i", 0.2795, 0.5281, 0.4264], ["C", "2i", 0.3227, 0.3701, 0.5065], ["O", "2i", 0.0178, 0.2944, 0.1307], ["O", "2i", 0.0378, 0.1332, 0.3457], ["O", "2i", 0.1382, 0.0647, 0.8672], ["O", "2i", 0.1435, 0.8, 0.4162], ["O", "2i", 0.2518, 0.6555, 0.0351], ["O", "2i", 0.3738, 0.0131, 0.6653], ["O", "2i", 0.4046, 0.272, 0.1395], ["O", "2i", 0.4169, 0.2618, 0.4268], ["O", "2i", 0.4454, 0.1497, 0.8517], ["S", "2i", 0.3125, 0.1243, 0.7663]]}}, "measured": ["Measured at 295 K: a = 7.507 Å, b = 7.820 Å, c = 9.585 Å, α = 77.31°, β = 77.72° and γ = 89.37° (Huang et al., Journal of Solid State Chemistry, 2018; COD 1561117). The relaxed volume is 5.0% smaller. In the measured cell, the relaxed fractional coordinates put every atom but H within 0.18 Å of its measured place, and every H within 0.41 Å. A measured place of H is often rough, above all where it was found with X-rays, which hardly see H and put it too near the atom that it is bonded to."], "notes_on_the_results": {"notes": ["DFT reaches this structure both by itself and after a learned potential has taken the relaxation's first steps. No distortion of lower symmetry was looked for, except any that an order of spins or orbitals brings, so the crystal may be unstable against one.", "Its volume ends 5% smaller than in the measured structure from which it began. The calculation leaves out thermal and zero-point expansion.", "Through its 9 O, Pb shares edges with 2 Pb and 1 S, and corners with 2 S. Through its 3 O, S shares an edge with 1 Pb, and corners with 2 Pb. That count leaves out C.", "The strongest bonds, judged by their lengths, form layers and separate H₂O groups, and the shortest contact between those is H–O at 1.71 Å. Between atoms other than H it is O–O at 2.70 Å.", "No moments survive from a start with parallel spins.", "The band gap is indirect, from a point near k = (0.39, 0.43, 0.04) to Γ. The least direct gap lies at a point near k = (0.4, −0.41, 0.16). Here k is in the reciprocal axes of the conventional cell."]}, "run_times": {"relaxation_and_ground_state": ["The learned potential PET-MAD, first guess at the structure, which DFT may not use (52 atoms): 59 s on 4 vCPUs (AMD EPYC).", "Our DFT code, r²SCAN+rVV10 single point, 3 runs (52 atoms, 18 k-points): from 10 s to 16 s (spin-polarised) on 16 vCPUs (AMD EPYC), summing to 40 s.", "Our DFT code, r²SCAN+rVV10 relaxation, 5 runs (52 atoms): from 21 s (18 k-points, 2 steps) to 52 s (18 k-points, 17 steps) on 16 vCPUs, summing to 2.8 min.", "Our DFT code, r²SCAN+rVV10 single point with band energies, 3 runs (52 atoms, 18 k-points): from 9 s (bands at 15 k-points) to 30 s (bands at 107 k-points) on 16 vCPUs (AMD EPYC), summing to 58 s.", "Our DFT code, r²SCAN+rVV10+SOC single point with band energies (52 atoms, 18 k-points, bands at 16 k-points): 39 s on 16 vCPUs (AMD EPYC).", "Together these used 85 vCPU-minutes."]}}